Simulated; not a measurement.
{"formula": "Y2Ni16Ga", "space_group": "R3m", "property": "magnetocrystalline anisotropy and orbital moments", "method": {"name": "r²SCAN with spin–orbit coupling, in the projected form, by second variation, summed by tetrahedra, without the spins' canting", "program": "dft", "known_error": "On 20 ferromagnetic metals in our tests, given their measured structures and orders, it had the measured easy direction for 16 and the anisotropy constant within a factor of two for 10, but another order can reverse its sign. r²SCAN has no unique form for spins that can tilt. On 60 random magnets with small cells, in the DFT code but with smearing, older PAW data and coarser k-meshes, the spin–orbit part in its multicollinear form, which we trust less, differed from the projected form's by a median of 21%, and had the other sign for 6."}, "notes": ["The anisotropy field is 2K/M, the magnetic hardness is √(K/μ₀M²), and the bound on the energy product is for a coercivity as large as that field.", "The anisotropy is for 0 K, and includes the dipolar energy. We haven't tested the orbital moments against measurements.", "An element's sites are numbered as they come in the structure.", "The remaining notes are on the crystal's structure and ground state.", "r²SCAN can give a metal moments that are too large, or that the real one lacks, and can choose the wrong order."], "structure": {"cell": {"a": 8.231, "c": 12.015}, "sites": [["Y", "3a", 0, 0, 0], ["Y", "3a", 0, 0, 0.3129], ["Ni", "3a", 0, 0, 0.5535], ["Ni", "9b", 0.1675, 0.8325, 0.1425], ["Ni", "9b", 0.1671, 0.8329, 0.4872], ["Ni", "9b", 0.166, 0.834, 0.8318], ["Ni", "18c", -0.0001, 0.2961, 0.6531], ["Ga", "3a", 0, 0, 0.7471]], "relaxed_in": "r²SCAN", "starting_structure": "a calculated one from the Alexandria database"}, "values": {"anisotropy_constant_MJ_per_m3": 0.53, "anisotropy_energy_meV_per_magnetic_atom": 0.049, "easy_axis": "c", "direction_is_clear_of_the_k_point_error": true, "anisotropy_field_T": 4.0, "magnetic_hardness_parameter": 2.45, "bound_on_the_energy_product_kJ_per_m3": 22, "spin_magnetisation_T": 0.33, "orbital_moments_μB": {"spins along c": {"Y1": -0.007, "Y2": -0.006, "Ni1": 0.043, "Ni2": 0.034, "Ni3": 0.036, "Ni4": 0.034, "Ni5": 0.039}, "spins along a": {"Y1": -0.004, "Y2": -0.005, "Ni1": 0.026, "Ni2": 0.035, "Ni3": 0.031, "Ni4": 0.031, "Ni5": 0.041}}}, "ground_state": {"method": "r²SCAN", "program": "dft", "energy_above_hull_meV_per_atom": 29, "magnetic_order": "ferromagnetic"}, "notes_on_the_results": {"notes": ["Spin–orbit coupling is added to the collinear state by second variation. In r²SCAN the spin moments within atomic spheres are Y1 −0.08, Y2 −0.08, Ni1 0.38, Ni2 0.51, Ni3 0.50, Ni4 0.48, Ni5 0.53 μB.", "The easy axis is c. Spins at right angles to it, along a, cost 0.049 meV per magnetic atom more, so K = 0.53 MJ/m³, to within about 0.05 from the k-points and how they are summed.", "In meV per magnetic atom, the energy along a less that along c is made of +0.048 from spin–orbit coupling in second variation with smearing, +0.000 from removing the smearing and +0.001 from the dipolar fields between the atoms (without a sample's shape). Half the change in each element's spin–orbit energy is Y +0.002, Ni +0.046, Ga +0.000. That splits what two elements cause together equally between them, and would add up to the first part if second order were exact.", "Orbital moments are means over a site's atoms, projected on orthogonalised (Löwdin) atomic orbitals, in second variation, and positive where parallel to the atom's spin.", "The dipolar part is summed over the spin density of the run without spin–orbit coupling. It leaves out each atom's field on itself, taking an atom to be all the points that lie nearest to it.", "In its projected form, r²SCAN sees the spin density only along the direction that is being tested, so a tilt of the spins away from that direction has no exchange field. Symmetry lets the spins cant when they lie along some of these directions. The projected form leaves out the energy of that canting, which can exceed the whole anisotropy, and reverse its sign.", "The finest k-mesh has 1,400 points. The directions' energies are summed on it by tetrahedra, which have no smearing but converge more slowly with the k-mesh. The density, the spin and orbital moments and the elements' shares have a Gaussian smearing of 0.1 eV. The PAW data and the cutoff, of 528 eV, are the defaults of the DFT code."]}, "run_times": {"this_property": ["r²SCAN single point (19 atoms, 175 k-points, spin-polarised): 79 s on 8 vCPUs (Intel Xeon).", "NumPy and SciPy, dipolar sum over the spin density: 14 s on 8 vCPUs (Intel Xeon).", "r²SCAN single point with force-theorem magnetic anisotropy, continued from the converged state (19 atoms, 175 k-points, 1,400-point k-mesh for the non-self-consistent bands, spin-polarised): 16 min on 8 vCPUs (Intel Xeon).", "Together these used 2.3 vCPU-hours."]}}